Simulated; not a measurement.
{"formula": "CuCN2", "space_group": "Cmcm", "property": "band gap and magnetic moments under pressure", "method": {"name": "r²SCAN, from cells of slightly less and more volume with the shape and atoms relaxed, at 0 K", "program": "dft", "known_error": "In our tests of r²SCAN on nine mostly stiff crystals without moments, the gap's dE/d ln V was on average 1.0 eV from the measured one and its dE/dP 7 meV per GPa, though a soft crystal's error per GPa can be many times that, and those tests say nothing of a magnet's slopes."}, "notes": ["The remaining notes are on the crystal's structure and ground state.", "A non-collinear magnetic order, of which none was calculated, may be lower.", "r²SCAN can choose the wrong magnetic order, or give one to a crystal that really has none."], "caution": "Some of these results are doubtful; see the notes after them.", "structure": {"cell": {"a": 2.971, "b": 6.276, "c": 9.409}, "sites": [["Cu", "4a", 0, 0, 0], ["C", "4c", 0, 0.3942, 0.25], ["N", "8f", 0, 0.3868, 0.1198]], "relaxed_in": "r²SCAN", "starting_structure": "a measured one from the Crystallography Open Database"}, "values": {"gap_slope_with_pressure_meV_per_GPa": null, "gap_slope_with_log_volume_eV": null, "least_direct_gap_slope_with_log_volume_eV": -0.04, "log_moment_slope_with_log_volume": 0.2, "hydrostatic_bulk_modulus_GPa": null}, "ground_state": {"method": "r²SCAN", "program": "dft", "energy_above_hull_meV_per_atom": 303, "band_gap_eV": 0.41, "magnetic_order": "antiferromagnetic"}, "notes_on_the_results": {"notes": ["With 2% less and more volume (steps of 0.02 in ln V), and the shape and atoms relaxed, in the same magnetic order, the pressure changes by +0.86 and −0.68 GPa, which is a bulk modulus of 38.4 GPa. Each 1% of volume changes a by 0.06%, b by 0.84% and c by 0.10%. Since layers, chains and molecules are too easily squeezed without dispersion forces, that modulus can't be trusted, and nor can a slope per GPa, so neither counts as a result.", "The r²SCAN gap changes by −1 meV when squeezed and by −7 meV when stretched. Those make no single slope, as the top of the valence bands moves to another k-point when squeezed. The squeezed side alone gives a dE/d ln V of 0.07 eV and the stretched side −0.35, and neither counts as a result.", "The least direct gap changes by +1 meV when squeezed and by −1 meV when stretched, so its dE/d ln V is −0.04 eV and its dE/dP is 1.1 meV per GPa.", "The integral of the spin density's size, which is 0.16 μB per atom, changes by −0.42% when squeezed and by +0.39% when stretched, so d ln m/d ln V is 0.20.", "A slope of under 1 eV in the volume is within the method's error, so even its sign is unsure.", "The remaining notes are on the crystal's structure and ground state.", "Without a U, the gap in r²SCAN of a compound with moments on an open d shell can be several times too narrow."]}, "run_times": {"this_property": ["r²SCAN relaxation in a fixed cell, 6 runs (16 atoms, 216 k-points, spin-polarised): from 12 s (2 steps) to 18 s (5 steps) on 16 vCPUs (AMD EPYC), summing to 93 s.", "r²SCAN single point with band energies, 3 runs (16 atoms, 216 k-points, spin-polarised): from 12 s to 14 s (both of those: bands at 63 k-points) on 16 vCPUs (AMD EPYC), summing to 40 s.", "Together these used 35 vCPU-minutes."]}}